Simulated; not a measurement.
{"formula": "BaSr2MgSi2O8", "space_group": "P-3m1", "property": "point defect", "of": {"defect": "P on Si's site"}, "method": {"name": "r²SCAN supercell at one k-point, searched from several starting structures in PBEsol, corrected for its size, and set against HSE06's band edges", "program": "VASP 6.6.1, with our DFT code for the band edges and the permittivity, and pydefect 0.10.1 for the correction", "known_error": "Twenty donors' levels were 0.15 eV from measured ones on average, but the seven deeper than 0.1 eV were 0.4 off and the worst 1.4; formation energies were 0.5 eV off for Schottky and Frenkel pairs, nearly all in halides, and a like calculation of neutral oxygen vacancies was 0.8 eV off."}, "notes": ["Charges from +1 to −1 were calculated, in a supercell of 84 atoms whose images lie 9.5 Å apart. There, at one mean-value k-point, away from Γ, VASP relaxed twelve defect structures with PBEsol, and then, with r²SCAN, the best at each charge that the defect held. A relaxation stops, often at its first step in the second functional, once it is predicted to gain under 4 meV more in the first or 8 meV in the second, and that gain is counted. One that runs out of steps may have up to 50 meV left. The size correction (after Kumagai and Oba) uses a static permittivity of 9.8 to 18.4 by axis.", "The remaining notes are on the crystal's structure and ground state.", "The gap in r²SCAN is typically 20 to 30% too narrow, by our tests."], "caution": "Some of these results are doubtful; see the notes after them.", "structure": {"cell": {"a": 5.495, "c": 7.02}, "sites": [["Ba", "1a", 0, 0, 0], ["Sr", "2d", "1/3", "2/3", 0.3381], ["Mg", "1b", 0, 0, 0.5], ["Si", "2d", "1/3", "2/3", 0.7706], ["O", "2d", "1/3", "2/3", 0.9988], ["O", "6i", 0.1751, 0.8249, 0.6771]], "relaxed_in": "r²SCAN", "starting_structure": "a calculated one from the Materials Project"}, "values": {"host_band_gap_eV": 6.66, "stable_charges": null, "transition_levels": [{"charges": "+1/0", "above_valence_band_eV": null, "below_conduction_band_eV": null}, {"charges": "0/-1", "above_valence_band_eV": null, "below_conduction_band_eV": null}], "formation_energy_with_fermi_level_at_valence_band_top_eV": {"+1": -3.53, "0": null, "-1": 7.34}, "formation_energy_with_fermi_level_in_mid_gap_eV": -0.2, "growth_for_these_energies": {"favours_the_defect": "most", "chemical_potentials_from_elements_at_0_K_eV": {"P": -0.46, "Si": -1.94}, "in_equilibrium_with": ["solid MgO from the Materials Project", "solid BaSrSiO₄ (structure by analogy)", "solid Ba₃P₄ from the Materials Project", "solid Ba₃(PO₄)₂ from the Materials Project", "solid Sr₃(PO₄)₂ from the Materials Project"]}, "unpaired_electrons": {"+1": 0, "0": 1, "-1": 0}}, "ground_state": {"method": "r²SCAN", "program": "our DFT code", "energy_above_hull_meV_per_atom": 0, "magnetic_order": "none"}, "notes_on_the_results": {"notes": ["Aligned by the mean electrostatic potential, HSE06's valence-band top lies 0.80 eV below r²SCAN's, and its conduction-band bottom 0.13 eV above r²SCAN's, whose gap is 5.74 eV with the supercell's settings. Unless it is said below, a deep level stays put while those edges move, so its depth changes by that edge's shift.", "At a charge of +1, it has 4 O at 1.51 to 1.56 Å, where Si had 4 O at 1.60 to 1.64 Å. At a charge of −1, it has 3 O at 1.62 Å, where Si had 4 O at 1.60 to 1.64 Å (of which 1 O is now 2.70 Å away), and one O atom has moved 1.6 Å away from the defect's site. At a charge of 0 the defect has the localised electron. 28% of its orbital is on one P, with 53% in all on two O nearby. The P's 4 bonds to O, of 1.51 to 1.56 Å, lengthen by between 0.06 and 0.18 Å. The P moves 0.26 Å relative to those neighbours.", "The following capture's numbers are only for information, and aren't settled, since the energy of one of its two charges isn't. At a charge of 0 the defect can capture a hole from the valence-band top, which frees 5.38 eV. The atoms then move, by 4.1 amu^½ Å in mass-weighted distance, and give 3.39 eV to phonons, so the emission peaks at 1.99 eV. Of that relaxation, 0.47 eV is the correction for the cell's size, mostly for the ions' polarisation beyond it. The motion and its forces are only those within the cell. By the forces that set off that motion, the phonons' mean energy is 58 meV, and so the Huang–Rhys factor is 58. That makes the band 1.05 eV wide at half its height in the cold, and 1.16 eV at 300 K. The two states' parabolas cross 0.29 eV up, which is the classical barrier to capture without light. Any error in HSE06's gap passes into these energies.", "At a charge of +1 at least one starting structure didn't settle, or rearranged the whole cell, and is left out.", "At a charge of 0 the electron is loosely trapped. In our tests such ones came out up to 1.1 eV deeper than in HSE06, so that charge's energy and levels aren't settled.", "These numbers aren't settled, and are only for information. The charges that came out stable are +1, 0 and −1. With the Fermi level at the valence-band top, the formation energy came out at 1.85 eV at a charge of 0. A localised carrier's energy is from an orbital of the distorted cell without it, and moves with its band edge from r²SCAN to HSE06. Counted from the valence-band top, the runs put the level (+1/0) at 5.38 eV and the level (0/−1) at 5.49 eV.", "O₂ is taken as no richer than at 1000 K and 1 bar, and all else is at 0 K. With the Fermi level less than 3.53 eV above the valence-band top its energy is below zero, so it would form until it had pushed the Fermi level back.", "Only the nearest neighbours are listed, so longer bonds may be left out. HSE06 often makes so wide a gap too narrow, by a few tenths of an eV or, in the widest, by over 2 eV, so levels may lie further from one edge or both than is given, and one just inside the true gap may be missed. The edges' error also passes into the formation energies of charged states, and of those with a shallow or localised carrier."]}, "run_times": {"this_property": ["Our DFT code, r²SCAN single point (14 atoms, 72 k-points): 6 s on 4 vCPUs (AMD EPYC).", "Our DFT code, HSE06 single point (14 atoms, 36 k-points): 16 s on 16 vCPUs (AMD EPYC).", "Our DFT code, r²SCAN single point with band energies (14 atoms, 108 k-points, bands at 4 k-points): 10 s on 4 vCPUs (AMD EPYC).", "Our DFT code, r²SCAN DFPT Γ-point phonons, permittivity and Born charges with their ground state (14 atoms, 72 k-points, further k-points of its own for the field's response): 21 s on 16 vCPUs (AMD EPYC).", "pydefect, finite-size charge corrections, 18 runs: 2 to 4 s each on 4 vCPUs, summing to 46 s.", "Its runs, timed or not, include those on the perfect crystal, and any on an element, but not those behind its hull of competing phases."]}}